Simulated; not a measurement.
{"formula": "C10H14N2O8P2Zn2", "space_group": "P2_1/c", "property": "orbital make-up of the electronic states", "method": {"name": "r²SCAN+rVV10, with Löwdin's projections of the states", "program": "our DFT code", "known_error": "In our tests on 61 crystals, our DFT code and VASP agreed within 0.05 eV on a centre and 1 point on a share nine times in ten, but another choice of orbitals often changes a share by 10 to 60% of itself, and typically moves a centre by 0.1 eV, or by 0.3 for an early metal's d and 0.7 for a metal's p."}, "notes": ["Our DFT code projects the states on free atoms' orbitals, made orthogonal by Löwdin's method, and our own script averages over energy, so counts and shares are approximate.", "A shell's centre is the mean energy of the middle 80% of its filled states, over all its element's atoms, and its marks are the means around their 10% and 90% points. Its count includes its share of the bonds, so a formally empty shell has one too.", "What a shell has below the lowest energy that is counted, as in the 2s bands of N, O and F, is left out, so its count can be short.", "In our tests against measurement (in arXiv:1505.05245 and arXiv:2007.11150), r²SCAN put the d states of Zn and Cd 1.6 to 3.2 eV too high.", "Energies are from the valence-band top, and states are counted down to −12 eV, or −17 for Zn 3d. A shell may have gaps between its marks, so its centre is a mean and needn't be a level. Weight in a distant band can pull a mark far out, and the centre too.", "The shares of the highest filled and the lowest empty state are means over any states that are degenerate with them. Those within 0.3 eV can differ, since a flatter band nearby can outweigh that state.", "The rest of the states lies in shells that aren't named, such as most elements' outer s, or in no orbital, as between the atoms. Most metals' empty p shells aren't projected on, so their neighbours' counts and shares take in part of that weight.", "The remaining notes are on the crystal's structure and ground state.", "The gap in r²SCAN+rVV10 is typically 20 to 30% too narrow, by our tests."], "structure": {"cell": {"a": 11.209, "b": 5.072, "c": 16.4, "beta": 123.74}, "sites": [["N", "4e", 0.1903, 0.2025, 0.2478], ["H", "4e", 0.0542, 0.2454, 0.901], ["H", "4e", 0.0893, 0.5985, 0.7713], ["H", "4e", 0.1579, 0.1409, 0.5385], ["H", "4e", 0.2618, 0.6719, 0.5315], ["H", "4e", 0.2835, 0.0086, 0.7112], ["H", "4e", 0.4763, 0.5721, 0.7405], ["H", "4e", 0.4717, 0.6388, 0.8285], ["Zn", "4e", 0.3275, 0.2209, 0.8915], ["C", "4e", 0.0201, 0.5832, 0.6197], ["C", "4e", 0.0388, 0.0435, 0.0517], ["C", "4e", 0.0979, 0.0002, 0.2161], ["C", "4e", 0.1348, 0.255, 0.0857], ["C", "4e", 0.2077, 0.1713, 0.6832], ["P", "4e", 0.339, 0.6984, 0.9991], ["O", "4e", 0.2677, 0.072, 0.4623], ["O", "4e", 0.3251, 0.6459, 0.4148], ["O", "4e", 0.4587, 0.7199, 0.7705], ["O", "4e", 0.4926, 0.6749, 0.0885]], "relaxed_in": "r²SCAN+rVV10", "starting_structure": "a measured one from the Crystallography Open Database"}, "values": {"filled_shells": {"N 2p": {"electrons_per_atom": 3.7, "centre_eV": -4.33, "lower_mark_eV": -9.5, "upper_mark_eV": -0.9}, "H 1s": {"electrons_per_atom": 0.7, "centre_eV": -5.22, "lower_mark_eV": -9.0, "upper_mark_eV": -1.7}, "Zn 3d": {"electrons_per_atom": 9.9, "centre_eV": -3.86, "lower_mark_eV": -5.5, "upper_mark_eV": -1.6}, "C 2p": {"electrons_per_atom": 2.8, "centre_eV": -4.61, "lower_mark_eV": -9.7, "upper_mark_eV": -0.8}, "P 3p": {"electrons_per_atom": 1.5, "centre_eV": -5.11, "lower_mark_eV": -7.2, "upper_mark_eV": -2.4}, "O 2p": {"electrons_per_atom": 5.1, "centre_eV": -2.62, "lower_mark_eV": -6.3, "upper_mark_eV": -0.4}}, "shares_within_0.3_eV_of_the_valence_band_top_percent": {"O 2p": 85, "Zn 3d": 8, "N 2p": 2, "C 2p": 2, "H 1s": 1, "the rest": 2}, "shares_within_0.3_eV_of_the_conduction_band_bottom_percent": {"C 2p": 70, "N 2p": 26, "O 2p": 1, "the rest": 3}, "shares_of_the_highest_filled_state_percent": {"O 2p": 85, "Zn 3d": 8, "N 2p": 3, "C 2p": 2, "the rest": 2}, "shares_of_the_lowest_empty_state_percent": {"C 2p": 70, "N 2p": 26, "O 2p": 1, "the rest": 3}}, "ground_state": {"method": "r²SCAN+rVV10", "program": "our DFT code", "energy_above_hull_meV_per_atom": 185, "magnetic_order": "none"}, "run_times": {"this_property": ["Our DFT code, r²SCAN+rVV10 single point with density of states (76 atoms, 45 k-points, 220-point k-mesh for the density of states): 3.4 min on 16 vCPUs (Intel Xeon)."]}}